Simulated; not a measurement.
{"formula": "Cs3KMn2Br9", "space_group": "P-3m1", "property": "band gap", "method": {"name": "HSE06, without phonons or spin–orbit coupling", "program": "dft", "known_error": "In our tests HSE06 and r²SCAN disagreed on which magnets are half-metals, as on Co₂MnSi and Co₂FeSi, and we have no test of one spin's gap against measurement."}, "notes": ["HSE06 exaggerates a metal's splitting of the spins, and can make a half-metal of one that really has no such gap, or no moments.", "The calculation keeps the crystal's symmetry, so it could miss a gap that needs orbitals or charges to order, or atoms to pair.", "The remaining notes are on the crystal's structure and ground state.", "r²SCAN+U+rVV10 can choose the wrong magnetic order, or give one to a crystal that really has none."], "caution": "The crystal's structure or ground state is in some doubt; see the notes after the results.", "values": {"band_gap_eV": 0.0, "gap_of_one_spin_eV": 4.58, "sizes_of_the_largest_moments_within_atomic_spheres_μB": {"Mn": 4.31}}, "structure": {"cell": {"a": 7.716, "c": 9.794}, "sites": [["Cs", "1a", 0, 0, 0], ["Cs", "2d", "1/3", "2/3", 0.3328], ["K", "1b", 0, 0, 0.5], ["Mn", "2d", "1/3", "2/3", 0.8424], ["Br", "3e", 0.5, 0, 0], ["Br", "6i", 0.1755, 0.8245, 0.6961]], "relaxed_in": "r²SCAN+U+rVV10 (U = 1.7 eV on Mn)", "starting_structure": "a calculated one from the Alexandria database"}, "ground_state": {"method": "r²SCAN+U+rVV10", "program": "dft", "energy_above_hull_meV_per_atom": 43, "band_gap_eV": 0.0, "magnetic_order": "ferromagnetic", "kind_of_order_is_decided_in_this_method": false}, "notes_on_the_results": {"notes": ["It is a half-metal in HSE06: the minority spin has a gap of 4.58 eV, with the Fermi level about 0.8 eV above the gap's lower edge.", "In r²SCAN+U+rVV10 it is a half-metal too.", "The remaining notes are on the crystal's structure and ground state.", "The magnetic order is undecided, since the lowest states are too close to rank with confidence.", "The ground state's Fermi level lies about 0.2 eV below a gap of about 3.1 eV, with 1 hole between them for every 15 atoms.", "The crystal comes out as a metal with its U, which suits insulators: a U favours moments, and an order of charges or orbitals that would open a gap can be missed."]}, "run_times": {"this_property": ["HSE06 single point with band energies (15 atoms, 36 k-points, bands at 3 k-points, spin-polarised): 1.8 min on 16 vCPUs (Intel Xeon).", "HSE06 single point with band energies (15 atoms, 36 k-points, bands at 3 k-points, spin-polarised): 57 s on 32 vCPUs (Intel Xeon).", "PBEsol+U single point, 2 runs (15 atoms, 9 k-points, spin-polarised): 8 to 9 s each on 4 vCPUs (Intel Xeon).", "PBEsol+U search for the lowest filling of the orbitals (15 atoms, 9 k-points, spin-polarised, light settings): 11 s on 4 vCPUs (Intel Xeon).", "Together these used 61 vCPU-minutes."]}}